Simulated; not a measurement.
{"formula": "AgCu2SbTe4", "space_group": "I-42m", "property": "surface energy and work function", "of": {"face": "(0 0 1)", "termination": "half a plane of Cu, with 2 Te at 1.31 Å beneath it as cut"}, "method": {"name": "r²SCAN+rVV10 on a slab", "program": "dft", "known_error": "In our r²SCAN tests, work functions were 0.2 eV too low on average and up to 0.7 (37 faces of 16 crystals), and five elements' mean surface energies within 21% of measurement; compounds' are untested."}, "notes": ["The surface stress is rough: in our test on one face of a metal, it went from 0.8 to 1.9 N/m with the mesh and the thickness.", "The cut leaves half of one plane on each side, and a face that ends in a whole plane can have very different values.", "The cut breaks 10.5 Cu–Te (2.55 Å) bonds per nm², for the two new faces together.", "The slab is bare and stoichiometric. A learned potential (PET-OMat) chose its cut and starting positions, from which r²SCAN+rVV10 relaxed it. A reconstruction may have been missed, and no other thickness was tried.", "The values leave out spin–orbit coupling.", "The remaining notes are on the crystal's structure and ground state.", "r²SCAN+rVV10 puts Cu's and Ag's filled d levels too high, so such a compound's gap is typically 0.6 to 1.1 eV too narrow, and can close."], "caution": "Some of these results are doubtful; see the notes after them.", "values": {"surface_energy_J_per_m2": 0.47, "work_function_eV": 4.79, "tensile_surface_stress_averaged_over_directions_N_per_m": 0.1, "outer_atoms_move_out_from_slab_middle_A": {"Cu": -1.36}}, "structure": {"cell": {"a": 6.182, "c": 12.149}, "sites": [["Ag", "2a", 0, 0, 0], ["Cu", "4d", 0, 0.5, 0.25], ["Sb", "2b", 0, 0, 0.5], ["Te", "8i", 0.2465, 0.2465, 0.1418]], "relaxed_in": "r²SCAN+rVV10", "starting_structure": "a calculated one from the Alexandria database", "slab": {"atoms": 24, "thickness_A": 18.2, "surface_cell": {"a": 6.18, "b": 6.18, "gamma": 90.0}}}, "ground_state": {"method": "r²SCAN+rVV10", "program": "dft", "energy_above_hull_meV_per_atom": 43, "magnetic_order": "none"}, "notes_on_the_results": {"notes": ["Relaxing moves Cu atoms by up to 1.4 Å, so the values are of a face that has rearranged, and may no longer end as it was cut.", "Another cut of this face gives 0.52 J/m², as the mean of its two sides."]}, "run_times": {"this_property": ["The learned potential PET-OMat, first guess at the structure, which DFT may not use (8 atoms): 18 s on 4 vCPUs (Intel Xeon).", "The learned potential PET-OMat, screening and relaxations of candidate slabs, 3 runs (at most 112 atoms): from 51 s (1 face) to 4.3 min (13 faces) on 16 vCPUs, summing to 7.1 min.", "r²SCAN+rVV10 relaxation in a fixed cell (24 atoms, 25 k-points, cell with vacuum, 5 steps): 6 s on one H100 GPU.", "r²SCAN+rVV10 single point (24 atoms, 56 k-points, cell with vacuum): 60 s on 16 vCPUs (AMD EPYC).", "r²SCAN+rVV10 single point, 2 runs: 7.2 min (8 atoms, 1,064 k-points) and 17 min (16 atoms, 432 k-points) on 4 vCPUs.", "r²SCAN+rVV10 relaxation in a fixed cell, 5 runs (cell with vacuum): from 31 s (24 atoms, 36 k-points, 5 steps) to 7.4 min (48 atoms, 18 k-points, 9 steps) on 16 vCPUs, summing to 12 min.", "r²SCAN+rVV10 single point, 7 runs: from 35 s (24 atoms, 81 k-points, cell with vacuum) to 4.1 min (48 atoms, 36 k-points, cell with vacuum) on 16 vCPUs, summing to 12 min.", "r²SCAN+rVV10 single point with band energies (48 atoms, 36 k-points, bands at 14 k-points, cell with vacuum): 1.9 min on 16 vCPUs (AMD EPYC).", "Together these used 11 vCPU-hours and 6 s of an H100.", "These runs were for 6 cuts of its faces together."]}}